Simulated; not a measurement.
{"formula": "Y6TeO12", "space_group": "R-3", "property": "relaxed structure and formation energy", "method": {"name": "r²SCAN", "program": "dft", "known_error": "On oxides and halides in our tests, it missed measured formation enthalpies by 0.07 eV per atom and volumes by 1% on average. Its competing phases and elements may have used one too. Put on one zero, their energies agreed within 0.13 meV per atom in nine of ten, but about one magnetic run in fifty ended in another state."}, "notes": ["A learned potential took the relaxation's first steps, and DFT finished it. No distortion of lower symmetry was looked for, except any that an order of spins or orbitals brings, so the crystal may be unstable against one.", "The values with spin–orbit coupling rest on a further run, with no atom moved. All the others leave it out.", "The hull is built from a list of measured and predicted phases of these elements, in the same method. Most of those were relaxed by a learned potential and then loosely by DFT, which in a few left the potential's cell as it was.", "In our tests the cohesive energies of 22 transition metals missed by 0.4 eV per atom on average, and a compound carries its elements' errors in proportion.", "A label such as O1 counts that element's sites, in the structure's order.", "The formation energy is relative to hcp Y (ferromagnetic in r²SCAN, unlike the real metal; the moments lower that metal by about 40 meV per Y atom), trigonal Te and O₂ molecules.", "Our list of phases has no other structure of this formula, so none was compared.", "The gap in r²SCAN is typically 20 to 30% too narrow, by our tests."], "structure": {"cell": {"a": 9.784, "c": 9.333}, "sites": [["Y", "18f", 0.0415, 0.2532, 0.6441], ["Te", "3a", 0, 0, 0], ["O", "18f", 0.0318, 0.2241, 0.4011], ["O", "18f", 0.0408, 0.185, 0.8888]], "relaxed_in": "r²SCAN", "before_relaxation": {"source": "a calculated one from the Materials Project", "space_group": "R-3", "cell": {"a": 9.78, "c": 9.327}, "sites": [["Y", "18f", 0.0416, 0.2532, 0.6443], ["Te", "3a", 0, 0, 0], ["O", "18f", 0.0317, 0.224, 0.4009], ["O", "18f", 0.0403, 0.1846, 0.8889]]}}, "values": {"formation_energy_eV_per_atom": -3.401, "energy_above_hull_meV_per_atom": 0, "cohesive_energy_eV_per_atom": 6.62, "band_gap_eV": 3.69, "gap_is_direct": false, "least_direct_gap_eV": 3.84, "density_g_per_cm3": 5.49, "volume_Å3_per_atom": 13.58, "magnetic_order": "none", "formation_energy_with_spin_orbit_eV_per_atom": -3.398, "band_gap_with_spin_orbit_eV": 3.69, "least_direct_gap_with_spin_orbit_eV": 3.84, "dimensions_of_bonding": 3, "is_polar": false, "nearest_neighbours_Å": {"Te–O": 1.95, "Y–O": 2.19}, "neighbours": {"Y": "7 O at 2.19 to 2.66 Å", "Te": "6 O at 1.95 Å [TeO₆ octahedron, angles 86 to 94°]", "O1": "4 Y at 2.19 to 2.28 Å", "O2": "1 Te at 1.95 Å and 3 Y (1 at 2.38, 1 at 2.44 and 1 at 2.66 Å)"}, "shortest_distances_of_other_pairs_Å": {"Y–Y": 3.54}, "lowest_mixture_of_other_formulas": [{"formula": "Y2O3", "space_group": "Ia-3", "share_of_atoms": 0.526, "formation_energy_eV_per_atom": -3.871, "structure_is_from": "the Materials Project"}, {"formula": "Y2TeO6", "space_group": "P2_12_12_1", "share_of_atoms": 0.474, "formation_energy_eV_per_atom": -2.789, "structure_is_from": "the Materials Project"}], "energy_above_that_mixture_meV_per_atom": -42}, "notes_on_the_results": {"notes": ["Through its 7 O, Y shares edges with 8 Y and 1 Te, and corners with 2 Y and 1 Te. Through its 6 O, Te shares edges with 6 Y, and corners with 6 Y.", "The relaxed crystal is itself among the listed phases, one from the Materials Project, and the Materials Project or the COD lists a sample in its space group.", "No moments survive from a start with parallel spins.", "The band gap is indirect, from a point near k = (0.46, −0.38, 0.26) to Γ. The least direct gap lies at Γ. Here k is in the reciprocal axes of the conventional cell."]}, "run_times": {"relaxation_and_ground_state": ["r²SCAN single point, 3 runs (19 atoms): from 5 s (3×3×3 k-mesh) to 19 s (160 k-points) on 4 vCPUs (Intel Xeon), summing to 38 s.", "r²SCAN relaxation (19 atoms, 54 k-points, 5 steps): 10 s on 4 vCPUs (Intel Xeon 6975P-C).", "r²SCAN single point with band energies, 3 runs (19 atoms, 54 k-points): from 12 s (bands at 15 k-points) to 14 s (bands at 63 k-points) on 4 vCPUs (Intel Xeon), summing to 39 s.", "r²SCAN+SOC single point with band energies (19 atoms, 3×3×3 k-mesh, bands at 11 k-points): 82 s on 4 vCPUs (AMD EPYC 7R43).", "Together these used 11 vCPU-minutes."]}}